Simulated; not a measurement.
{"formula": "Y4GeTeS2", "space_group": "P2/m", "property": "Bader charges", "method": {"name": "r²SCAN, with Bader's analysis of the density", "program": "our DFT code", "known_error": "In our tests on over 100 crystals, our DFT code's and VASP's mean charges of an element differed by 0.01 e in the median, and by about 0.3 e at most, in perchlorates, where our DFT code's match a calculation with all the electrons."}, "notes": ["Sites are numbered by element in the order of the structure's list, and are given only where an element's atoms differ by 0.05 e or more.", "A Bader charge is not an oxidation state: in a salt it's usually smaller, and in an alloy it also counts how the atoms share the space.", "Our own script averages the atoms' charges, and gives any maximum of the density on a bond between two like atoms of a non-metal or metalloid to those atoms.", "Electrons between the atoms, as in an electride, count as an atom's unless the density has a maximum there.", "The values leave out spin–orbit coupling."], "structure": {"cell": {"a": 7.039, "b": 4.083, "c": 7.179, "beta": 109.34}, "sites": [["Y", "2m", 0.2704, 0, 0.7778], ["Y", "2n", 0.2553, 0.5, 0.2352], ["Ge", "1a", 0, 0, 0], ["Te", "1f", 0, 0.5, 0.5], ["S", "1e", 0.5, 0.5, 0], ["S", "1g", 0.5, 0, 0.5]], "relaxed_in": "r²SCAN", "starting_structure": "a calculated one from the Alexandria database"}, "values": {"mean_charges_e": {"Y": 1.73, "Ge": -2.13, "Te": -1.46, "S": -1.66}, "charges_of_unlike_sites_e": {"S1": -1.74, "S2": -1.58}, "mean_basin_volumes_Å3": {"Y": 16.1, "Ge": 34.3, "Te": 37.7, "S": 29.2}}, "ground_state": {"method": "r²SCAN", "program": "our DFT code", "energy_above_hull_meV_per_atom": 58, "magnetic_order": "none"}, "run_times": {"this_property": ["Our DFT code, r²SCAN single point with Bader charges (8 atoms, 432 k-points): 10 s on 16 vCPUs (Intel Xeon)."]}}